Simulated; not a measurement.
{"series": "Knocking Cl, kicked with any ligands of its own, off Si₀.₅Ge₀.₅(100)-(2×1), with one H on each dimer atom, along the normal, after a modification (1 in the cell, or 0.8 per nm²)", "what_changes": "the modifier, and with it the site", "about": "These values are gathered from the members' own records, and the series may have further members that aren't given here. A pair of members is compared in the methods that have both. The methods disagree on it if two put it in opposite orders, each by more than any stated margin, and it's otherwise too close to tell if one is within that margin. Signs are counted likewise. A percentage is null where the mean size is within the margin. Agreement between methods doesn't show that they're right.", "quantities": [{"quantity": "the least kick that takes it off, in eV", "methods_and_checks": ["Molecular dynamics in r²SCAN in VASP, on few k-points, with each threshold found to within 3%. Where surfaces are compared, each has one site, chosen for its few bonds to the host, and beside a foreign atom if any is. It needn't be the easiest site. A group's atoms all get the same velocity, and the threshold for a recoil of just one of them could be quite different. A sample was searched again in other functionals. Three thresholds in r²SCAN were checked against electron-beam damage. A threshold's largest part is the energy to free an atom, which was checked by 24 elements' cohesive energies, without zero-point or spin–orbit terms. In r²SCAN those are a mean of 0.36 eV (6%) off, and the differences between elements 0.51 eV (25%), of which 94% have the right sign. The three thresholds meet the marks that were set beforehand, and those differences miss theirs, of 20%. Neither check has a surface of this sort, so it's unchecked."], "members": [{"member": "H replaced by Cl: Cl from atom 79, with 1 bond to Si", "r²SCAN": 4.87}, {"member": "added HCl: Cl from atom 81, with 1 bond to Si", "r²SCAN": 4.88}]}, {"quantity": "the frozen removal energy, in eV", "methods_and_checks": ["In VASP, on few k-points. The energy to take the kicked atoms far away with every atom frozen, theirs and the slab's, as single points on the r²SCAN structure. The slab and the free atoms are each neutral, and each the lowest that a few starting spins led to. The other methods start from r²SCAN's electronic states, and only rVV10 has long-range dispersion. Nothing relaxes, so it's more than a desorption energy. It can't be measured."], "members": [{"member": "H replaced by Cl: Cl from atom 79, with 1 bond to Si", "r²SCAN": 4.16, "r²SCAN+rVV10": 4.25, "PBEsol": 4.43, "RPBE": 3.94, "HSE06": 4.18}, {"member": "added HCl: Cl from atom 81, with 1 bond to Si", "r²SCAN": 4.15, "r²SCAN+rVV10": 4.25, "PBEsol": 4.42, "RPBE": 3.92, "HSE06": 4.17}], "agreement": {"margin": 0.1, "all methods": {"on_each_member's_sign": {"agree": 2, "disagree": 0}, "on_each_pair's_order": {"agree": 0, "disagree": 0, "too_close_to_tell": 1}}, "r²SCAN+rVV10 against r²SCAN": {"on_each_member's_sign": {"agree": 2, "disagree": 0}, "on_each_pair's_order": {"agree": 0, "disagree": 0, "too_close_to_tell": 1}, "mean_difference": 0.095, "mean_absolute_difference_as_percent_of_the_mean_size": 2.3, "mean_absolute_difference_in_changes_between_members_as_percent_of_their_mean_size": null}, "PBEsol against r²SCAN": {"on_each_member's_sign": {"agree": 2, "disagree": 0}, "on_each_pair's_order": {"agree": 0, "disagree": 0, "too_close_to_tell": 1}, "mean_difference": 0.27, "mean_absolute_difference_as_percent_of_the_mean_size": 6.5, "mean_absolute_difference_in_changes_between_members_as_percent_of_their_mean_size": null}, "RPBE against r²SCAN": {"on_each_member's_sign": {"agree": 2, "disagree": 0}, "on_each_pair's_order": {"agree": 0, "disagree": 0, "too_close_to_tell": 1}, "mean_difference": -0.225, "mean_absolute_difference_as_percent_of_the_mean_size": 5.4, "mean_absolute_difference_in_changes_between_members_as_percent_of_their_mean_size": null}, "HSE06 against r²SCAN": {"on_each_member's_sign": {"agree": 2, "disagree": 0}, "on_each_pair's_order": {"agree": 0, "disagree": 0, "too_close_to_tell": 1}, "mean_difference": 0.02, "mean_absolute_difference_as_percent_of_the_mean_size": 0.5, "mean_absolute_difference_in_changes_between_members_as_percent_of_their_mean_size": null}}}]}